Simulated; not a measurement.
{"formula": "Sn4AsTe3", "space_group": "P4/mmm", "property": "plasma frequency and Fermi velocity", "method": {"name": "r²SCAN+rVV10", "program": "The DFT code and BoltzTraP2 26.3.1", "known_error": "In our tests on 28 metals, its plasma frequencies missed the measured ones by 13% in the median and were mostly too high, most of all in the magnets Fe and FeSn, at 1.7 and 2.6 times the measured."}, "notes": ["BoltzTraP2 interpolated the bands from 1416 irreducible k-points. The sums over the Fermi surface are at 300 K, without spin–orbit coupling. The plasma frequency is Drude's, unscreened. All electrons are taken to have one mean free path λ, which isn't calculated. Correlations that make electrons heavier are left out."], "structure": {"cell": {"a": 4.351, "c": 12.456}, "sites": [["Sn", "1a", 0, 0, 0], ["Sn", "1b", 0, 0, 0.5], ["Sn", "2h", 0.5, 0.5, 0.228], ["As", "1c", 0.5, 0.5, 0], ["Te", "1d", 0.5, 0.5, 0.5], ["Te", "2g", 0, 0, 0.2501]], "relaxed_in": "r²SCAN+rVV10", "starting_structure": "a calculated one from the Alexandria database"}, "values": {"plasma_frequency_eV": 3.95, "rms_fermi_velocity_1e5_m_per_s": 6.69, "resistivity_times_mean_free_path_1e-16_ohm_m2": 22.9, "lowest_plasma_frequency_eV": 2.65, "highest_plasma_frequency_eV": 4.46, "resistivity_times_mean_free_path_along_best_axis_1e-16_ohm_m2": 18.1, "resistivity_times_mean_free_path_along_worst_axis_1e-16_ohm_m2": 48.7}, "ground_state": {"method": "r²SCAN+rVV10", "program": "dft", "energy_above_hull_meV_per_atom": 57, "magnetic_order": "none"}, "notes_on_the_results": {"notes": ["The plasma frequency is 4.46 eV in the ab plane and 2.65 along c, with a root mean square of 3.95. On their own k-mesh, these sums have 0.39 states per eV and atom at the Fermi level.", "The resistivity times λ is 18.1 × 10⁻¹⁶ Ω m² in the ab plane and 48.7 along c, with a harmonic mean of 22.9."]}, "run_times": {"this_property": ["r²SCAN+rVV10 single point with band energies (8 atoms, 196 k-points, bands at 45 k-points): 10 s on 4 vCPUs (AMD EPYC).", "r²SCAN+rVV10 single point with band energies, 8 runs (8 atoms, 196 k-points): from 10 s (bands at 320 k-points) to 26 s (bands at 1,416 k-points) on 16 vCPUs, summing to 1.9 min.", "BoltzTraP2, band interpolation and Boltzmann transport, 5 runs (8 atoms, 4 bands): from 5 s (45 irreducible k-points) to 15 s (1,416 irreducible k-points) on 4 vCPUs (AMD EPYC), summing to 41 s.", "Together these used 34 vCPU-minutes."]}}